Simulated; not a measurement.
{"formula": "Th2Ga", "space_group": "I4/mcm", "property": "optical response and colour of a metal", "method": {"name": "r²SCAN", "program": "dft", "known_error": "In our tests on 21 metals, its reflectance near 633 nm missed the measured one by 4 percentage points in the median, but by 19 to 28 in copper, TiN and AuAl₂, and in an earlier test by 38 in VN."}, "notes": ["The spectrum is that of independent particles, without local fields or spin–orbit coupling. The free electrons' damping isn't calculated, but taken as 0.1 eV. The transitions between bands are smeared by 0.1 eV, and their lifetimes, which would smooth peaks and dips, are left out.", "A reflectance is a flat surface's at normal incidence, and the colour is that of its mirror reflection in daylight. They and ε are means over polarisations. The film is free-standing and has that mean ε, and the sunlight is AM1.5G. The sphere is far smaller than the wavelength, and a value for a range is a mean over photon energy. The dip is the lowest clear local minimum from 390 to 750 nm, and its place is only rough.", "The lowest plasmon is taken as the first energy at which ε₁ rises through zero with an ε₂ under 2, or under 5 if that zero is sharp. The strongest peak of energy loss can lie far higher. Over 8 eV ε₁ often grazes zero, so the plasmon can be many eV wide, and another zero could have counted. Its energy hasn't been tested against measurement."], "structure": {"cell": {"a": 7.546, "c": 5.848}, "sites": [["Th", "8h", 0.1585, 0.6585, 0], ["Ga", "4a", 0, 0, 0.25]], "relaxed_in": "r²SCAN", "starting_structure": "a measured one from the Crystallography Open Database"}, "values": {"unscreened_plasma_energy_of_free_electrons_eV": 4.07, "least_unscreened_plasma_energy_over_polarisations_eV": 3.8, "polarisation_of_plasmon_and_onset": "along c", "lowest_plasmon_eV": 13.76, "interband_onset_eV": null, "reflectance_percent": {"450 nm": 75, "550 nm": 71, "633 nm": 70, "650 nm": 70}, "permittivity_at_633_nm": {"ε1": -15, "ε2": 28}, "dip_in_reflectance": {"wavelength_nm": 610, "reflectance_percent": 70}, "interband_ε2": {"0.5 eV": 128, "0.75 eV": 95, "1 eV": 73, "1.25 eV": 53, "1.5 eV": 37, "2 eV": 27, "3 eV": 9.7, "5 eV": 5.2}, "plasmonic_quality_−ε1/ε2_at_633_nm": 0.54, "colour_CIELAB": {"L*": 87, "a*": 0, "b*": -2, "C*": 2}, "sunlight_absorbed_by_an_opaque_piece_percent": 27, "daylight_through_a_10_nm_film_percent": 15, "width_of_hyperbolic_range_eV": 0.0, "absorption_of_a_small_sphere_in_water_um2_per_um3": {"400 to 700 nm": 11, "700 to 1350 nm": 2.8}, "mean_interband_ε2_from_800_to_2500_nm": 73}, "ground_state": {"method": "r²SCAN", "program": "dft", "energy_above_hull_meV_per_atom": 0, "magnetic_order": "none"}, "notes_on_the_results": {"notes": ["The free electrons' plasma energy is 4.07 eV (3.8 across c and 4.6 along c). The plasmon is given for light polarised along c, where the crystal conducts best. That polarisation's ε₁ first rises through zero at 5.31 eV, but with an ε₂ of 6.2 that is too damped to count as a plasmon. The lowest zero that is sharp, or has little loss, is the plasmon at 13.76 eV.", "Up to 8 eV, the mean ε₂ of the transitions between bands has a local peak of 7.7 at 5.7 eV. For light polarised along c, the ε₂ of the transitions between bands is already over 1 at 0.3 eV, the lowest energy that is looked at, so no onset is given. A clear window, in which it stays under 1 just above the plasmon, is looked for only where the plasmon lies under 5 eV.", "At 633 nm, depending on the polarisation, it reflects 67% across c and 76% along c, a contrast of 9 points.", "Between 0.5 and 5 eV, a small sphere of it in water absorbs with its most prominent peak at 4.52 eV, where its cross-section for each volume is 99 μm² per μm³ and ε is −3.5 + 4.3i for the polarisation that absorbs most. The sphere's plasmon needs ε₁ near −3.5 and a small ε₂.", "From 4.99 eV to 5.13 eV, ε₁ is negative for one polarisation and positive for another, and that is the widest of several such stretches. But to count as hyperbolic it has to be larger in size than ε₂ in both, and no such range is 0.05 eV wide. Within that stretch it comes nearest at 5.04 eV, where ε is 0.11 + 5.8i across c and −0.52 + 4.8i along c."]}, "run_times": {"this_property": ["r²SCAN single point with independent-particle optics (6 atoms, 320 k-points, 94 empty bands): 20 min on 4 vCPUs (AMD EPYC)."]}}